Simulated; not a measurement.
{"material": "amorphous SiO₂/largely crystalline HfO₂ with an oxide layer of 75% Yb and 25% Ta", "family": "dipole layers between amorphous silica and largely crystalline hafnia", "design": {"dopant": "Yb", "codopant": "Ta", "share": 25}, "added_cations_1e14_per_cm2": {"Ta": 1.81, "Yb": 5.44}, "method": "Learned potentials made this structure. NEP89 quenched the two films, and PET-MAD relaxed them, and then, with every mass set to 25 u, melted the middle of the stack at 5000 K, held it at 3200 K for 4.5 ps, cooled it to 1400 K in 9 ps and then to 100 K, and relaxed it. r²SCAN in VASP at 420 eV (PAW, Γ point, dipole correction) then relaxed it for up to 12 steps, towards 0.12 eV/Å. Atoms tagged 0 stayed where the potentials put them, and those tagged 2 moved as one body. A threshold shift is the vacuum step of a blank, which is the same stack with a layer of HfO₂, less this stack's. The learned potential is poor for open 4f shells, so it melted Lu in place of Yb, and only the DFT relaxation tells the two apart. There Yb is trivalent, with its 4f electrons held in the core, so their levels are left out of the gap. Our DFT code has no PAW file of Eu, Gd or Yb with 4f in the core, so VASP calculated these cells. The undoped ones are our DFT code's.", "check_against_measurements": "This method missed its check: for six elements, differences between mean shifts were 0.32 V off, where 0.25 was allowed and predicting no change gives 0.44. That supports a large change's direction, and not its size. The other quantities are unchecked. No measured shift was compared for Yb.", "limits": "There is no silicon channel, gate metal or fixed charge, and the layer was put at the interface by hand. The potentials have no explicit long-range electrostatics. PET-MAD's energies favour large dipoles more than r²SCAN's do, so it probably exaggerates differences between layers. The slab's free faces can set its gap. The melt's height is fixed by an assumed volume for each oxide, which the added thickness mostly repeats.", "note": "This is one small glass. Its step scatters from glass to glass by 0.6 to 1.2 V, depending on the layer, so only the mean of many is a prediction. A state's shares are of its weight inside VASP's PAW spheres, and another division would give other shares.", "zero_of_the_shifts": "The blank only adds HfO₂ to HfO₂, which should shift nothing, yet its vacuum step lies 0.26 ± 0.05 V from that of the stack with no layer, for an unknown cause. So the zero of these shifts is unsure by about that much, and those from the blank were mostly more negative than the measured ones.", "threshold_shift_of_all_cells_V": {"mean": 0.003, "standard_error": 0.075, "cells": 128, "mean_from_the_stack_with_no_layer": 0.268}, "r2SCAN": {"vacuum_step_hafnia_less_silica_eV": -0.913, "slab_gap_eV": 3.884, "highest_filled_state_shares": {"Si": 0.0, "O": 0.94, "Hf": 0.06, "Yb": 0.0, "Ta": 0.0}, "lowest_empty_state_shares": {"Si": 0.01, "O": 0.13, "Hf": 0.65, "Yb": 0.03, "Ta": 0.18}, "threshold_shift_V": -1.17, "largest_force_left_eV_per_angstrom": 1.308, "dopants": {"Ta": {"effective_coordination_number": 5.6, "oxygen_bond_angstrom": 1.973, "share_of_its_oxygens_on_Si": 0.25, "share_of_its_oxygens_on_Hf": 0.67}, "Yb": {"effective_coordination_number": 4.59, "oxygen_bond_angstrom": 2.164, "share_of_its_oxygens_on_Si": 0.73, "share_of_its_oxygens_on_Hf": 0.27}}, "Si_O_Si_bridges": 37, "oxygens_on_one_Si": 22, "O_O_bonds": 0}, "structure_from_the_learned_potentials": {"cell_angstrom": [10.5, 10.5, 29.0], "elements": "Si Si Si O O Si O Si O O O O O Si O Si O Si O O O Si O O Si O O O O O Si Si Si O Si Si O Si O O O O Si O Si O O O O O Si Si O O O Si Si O O O Si O O Si O O O O O O O O Hf O O O Hf O O O O O O O O O O O Hf Hf O O O O Hf O Hf Hf Hf Hf Hf O O O O Hf O Hf O Hf Hf O O O O Hf O O Hf O Hf Hf Hf O O Hf Hf O Hf Hf O O O O Hf O O O O O O O O O O Yb Yb Ta O O O O O O Yb Ta O Yb O O O O O O Yb Yb", "tags": "1000001001111010101000100000111111001100000110100011111111101111011010001222122122122221111112211121212112121222112111222112211122122121112212211111111111111111111111", "positions_angstrom": [[4.259, 6.2, 11.778], [4.351, 6.326, 8.722], [2.448, 8.462, 7.874], [2.838, 4.144, 6.034], [7.627, 9.33, 5.176], [5.653, 1.527, 7.623], [5.0, 0.885, 8.945], [7.677, 0.293, 5.87], [6.146, 0.677, 6.304], [2.116, 3.703, 10.26], [7.563, 9.929, 10.947], [3.847, 6.223, 10.226], [3.248, 7.25, 12.469], [7.079, 5.138, 5.976], [4.778, 3.526, 15.26], [1.261, 4.443, 6.283], [1.838, 2.214, 12.53], [0.442, 7.311, 6.224], [4.279, 2.287, 11.508], [1.574, 8.473, 6.49], [0.241, 3.421, 5.482], [9.214, 2.897, 5.798], [8.535, 5.528, 12.124], [8.537, 1.519, 5.139], [8.112, 7.9, 5.806], [5.745, 7.101, 8.564], [7.882, 7.853, 7.427], [10.353, 6.924, 7.675], [6.558, 4.1, 11.283], [9.908, 10.189, 11.88], [0.178, 7.498, 9.189], [9.127, 10.01, 10.429], [7.156, 5.6, 11.273], [0.712, 6.15, 9.926], [7.291, 6.694, 8.416], [4.309, 4.074, 6.712], [6.877, 1.51, 12.75], [8.141, 2.302, 13.548], [3.362, 9.729, 8.222], [4.557, 2.524, 7.024], [8.149, 4.062, 5.414], [8.451, 0.153, 7.288], [8.473, 1.536, 8.156], [9.559, 8.561, 9.771], [3.635, 0.062, 9.574], [7.405, 5.312, 7.568], [1.458, 8.483, 9.14], [3.285, 7.091, 7.788], [7.002, 2.208, 8.226], [9.685, 7.836, 5.372], [9.995, 0.184, 16.509], [1.372, 2.466, 16.455], [7.751, 6.332, 9.909], [0.498, 4.937, 12.703], [3.716, 3.166, 17.835], [6.365, 7.616, 14.644], [9.719, 4.418, 11.923], [9.113, 0.915, 9.543], [10.266, 9.612, 15.296], [4.376, 4.826, 8.146], [0.868, 4.537, 9.558], [4.776, 8.154, 14.529], [10.028, 4.003, 10.34], [2.661, 2.373, 11.111], [0.984, 4.418, 7.903], [2.486, 1.119, 10.024], [2.666, 1.603, 15.954], [9.368, 2.627, 7.396], [4.385, 9.936, 10.831], [7.318, 6.586, 5.241], [1.026, 5.926, 5.646], [5.529, 4.662, 5.786], [1.17, 10.01, 19.701], [3.916, 6.429, 22.038], [6.404, 1.183, 23.797], [3.916, 9.929, 22.04], [6.942, 1.784, 19.039], [6.446, 6.43, 21.84], [1.199, 6.425, 21.861], [4.934, 4.569, 20.173], [6.403, 4.681, 23.795], [3.604, 1.175, 23.858], [5.165, 1.478, 20.114], [8.843, 8.177, 23.861], [1.158, 4.676, 23.818], [6.404, 8.186, 23.79], [9.173, 2.922, 22.046], [1.613, 3.924, 15.818], [4.504, 9.932, 19.497], [1.589, 6.372, 19.734], [0.548, 10.027, 17.651], [8.594, 2.785, 19.219], [2.769, 8.965, 19.298], [6.445, 9.936, 21.836], [2.455, 6.426, 23.441], [5.066, 8.136, 20.301], [9.144, 6.145, 18.391], [6.7, 4.484, 16.166], [10.291, 1.174, 22.341], [3.465, 2.918, 19.796], [7.696, 9.927, 23.425], [1.991, 4.299, 19.815], [1.2, 9.927, 21.86], [8.929, 1.036, 14.141], [10.116, 5.093, 19.942], [2.455, 2.925, 23.44], [0.913, 2.59, 17.984], [10.288, 4.674, 22.343], [0.783, 6.455, 17.835], [7.696, 6.427, 23.428], [2.455, 9.926, 23.441], [9.173, 9.925, 22.044], [10.421, 1.098, 20.25], [6.853, 10.316, 19.052], [6.448, 2.925, 21.838], [0.023, 3.0, 19.648], [2.166, 9.583, 13.648], [0.299, 8.104, 20.112], [7.696, 2.924, 23.427], [3.603, 8.176, 23.857], [5.034, 4.679, 22.322], [0.682, 8.125, 16.502], [5.351, 6.374, 19.312], [1.2, 2.921, 21.859], [3.919, 2.928, 22.042], [7.469, 8.876, 17.788], [4.626, 9.361, 16.268], [5.448, 5.444, 17.441], [5.034, 8.18, 22.319], [5.036, 1.179, 22.321], [5.137, 0.58, 15.241], [1.159, 8.178, 23.818], [8.842, 4.674, 23.859], [2.746, 8.581, 16.178], [10.289, 8.177, 22.343], [6.296, 2.549, 17.297], [9.232, 7.874, 17.275], [4.414, 0.403, 17.668], [1.16, 1.178, 23.818], [8.846, 1.173, 23.86], [8.385, 4.916, 17.122], [9.173, 6.426, 22.049], [3.602, 4.678, 23.856], [2.669, 1.046, 19.838], [6.479, 6.05, 14.958], [0.689, 0.558, 13.503], [2.123, 4.511, 13.797], [4.535, 1.952, 16.381], [3.906, 4.796, 12.533], [0.158, 1.553, 15.823], [5.31, 8.531, 17.947], [6.698, 8.653, 15.926], [7.406, 7.051, 18.906], [5.876, 6.482, 11.863], [5.913, 0.848, 10.935], [2.721, 7.872, 14.187], [8.527, 0.149, 17.14], [3.311, 5.172, 16.921], [3.137, 6.014, 14.996], [9.197, 3.0, 12.557], [7.333, 8.107, 13.504], [3.361, 6.368, 18.763], [7.335, 3.367, 14.451], [0.964, 7.316, 14.733], [5.467, 3.421, 12.965], [8.064, 9.922, 13.068]]}, "structure_after_r2SCAN": {"cell_angstrom": [10.5, 10.5, 29.0], "elements": "Si Si Si O O Si O Si O O O O O Si O Si O Si O O O Si O O Si O O O O O Si Si Si O Si Si O Si O O O O Si O Si O O O O O Si Si O O O Si Si O O O Si O O Si O O O O O O O O Hf O O O Hf O O O O O O O O O O O Hf Hf O O O O Hf O Hf Hf Hf Hf Hf O O O O Hf O Hf O Hf Hf O O O O Hf O O Hf O Hf Hf Hf O O Hf Hf O Hf Hf O O O O Hf O O O O O O O O O O Yb Yb Ta O O O O O O Yb Ta O Yb O O O O O O Yb Yb", "tags": "1000001001111010101000100000111111001100000110100011111111101111011010001222122122122221111112211121212112121222112111222112211122122121112212211111111111111111111111", "positions_angstrom": [[4.34, 6.291, 11.705], [4.351, 6.326, 8.722], [2.448, 8.462, 7.874], [2.838, 4.144, 6.034], [7.627, 9.33, 5.176], [5.653, 1.527, 7.623], [5.093, 0.802, 8.962], [7.677, 0.293, 5.87], [6.146, 0.677, 6.304], [2.203, 3.801, 10.186], [7.687, 9.9, 11.176], [3.81, 6.286, 10.2], [3.409, 7.405, 12.4], [7.079, 5.138, 5.976], [4.813, 3.637, 14.998], [1.261, 4.443, 6.283], [1.999, 2.334, 12.406], [0.442, 7.311, 6.224], [4.384, 2.319, 11.332], [1.574, 8.473, 6.49], [0.241, 3.421, 5.482], [9.214, 2.897, 5.798], [8.592, 5.501, 12.087], [8.537, 1.519, 5.139], [8.112, 7.9, 5.806], [5.745, 7.101, 8.564], [7.882, 7.853, 7.427], [10.353, 6.924, 7.675], [6.628, 4.182, 11.044], [10.044, 10.291, 11.89], [0.163, 7.518, 9.194], [9.151, 10.04, 10.514], [7.249, 5.648, 11.187], [0.687, 6.165, 9.928], [7.291, 6.694, 8.416], [4.309, 4.074, 6.712], [6.845, 1.719, 12.651], [8.102, 2.393, 13.477], [3.362, 9.729, 8.222], [4.557, 2.524, 7.024], [8.149, 4.062, 5.414], [8.451, 0.153, 7.288], [8.473, 1.536, 8.156], [9.593, 8.609, 9.816], [3.653, 0.076, 9.55], [7.405, 5.312, 7.568], [1.457, 8.479, 9.133], [3.285, 7.091, 7.788], [7.002, 2.208, 8.226], [9.685, 7.836, 5.372], [9.96, 0.318, 16.223], [1.61, 2.324, 16.257], [7.872, 6.432, 9.877], [0.546, 4.939, 12.642], [3.968, 3.17, 17.617], [6.297, 7.907, 14.533], [9.772, 4.384, 11.887], [9.06, 0.908, 9.565], [9.951, 9.638, 15.048], [4.376, 4.826, 8.146], [0.893, 4.567, 9.539], [4.697, 8.353, 14.611], [10.084, 3.957, 10.312], [2.787, 2.466, 10.968], [0.984, 4.418, 7.903], [2.54, 1.21, 9.91], [2.892, 1.351, 16.084], [9.368, 2.627, 7.396], [4.274, 9.865, 10.829], [7.318, 6.586, 5.241], [1.026, 5.926, 5.646], [5.529, 4.662, 5.786], [1.632, 10.228, 19.325], [4.425, 6.63, 21.739], [6.912, 1.383, 23.498], [4.425, 10.129, 21.74], [7.355, 1.595, 18.316], [6.954, 6.63, 21.541], [1.707, 6.626, 21.562], [5.137, 4.808, 19.908], [6.911, 4.881, 23.495], [4.112, 1.376, 23.559], [5.701, 1.72, 19.782], [9.352, 8.377, 23.561], [1.666, 4.876, 23.518], [6.912, 8.386, 23.491], [9.681, 3.123, 21.747], [1.889, 3.756, 15.597], [4.877, 10.322, 19.403], [1.721, 6.384, 19.404], [0.517, 10.082, 17.329], [8.796, 2.759, 18.862], [3.264, 9.64, 18.309], [6.954, 10.136, 21.537], [2.964, 6.627, 23.142], [5.235, 8.372, 19.98], [9.22, 6.167, 18.134], [6.8, 4.676, 15.895], [10.799, 1.374, 22.041], [3.865, 3.142, 19.592], [8.205, 10.128, 23.126], [2.223, 4.348, 19.317], [1.708, 10.128, 21.561], [8.733, 1.195, 14.303], [10.357, 5.207, 19.678], [2.963, 3.125, 23.141], [0.971, 2.507, 17.706], [10.796, 4.874, 22.044], [0.796, 6.534, 17.546], [8.204, 6.627, 23.128], [2.963, 10.127, 23.142], [9.681, 10.125, 21.745], [10.886, 1.233, 19.958], [7.046, 10.134, 18.878], [6.956, 3.126, 21.539], [0.163, 3.1, 19.342], [2.188, 9.765, 13.489], [0.939, 8.35, 19.788], [8.204, 3.124, 23.128], [4.112, 8.377, 23.558], [5.543, 4.879, 22.022], [0.611, 8.188, 16.27], [5.449, 6.602, 18.962], [1.709, 3.121, 21.559], [4.427, 3.128, 21.743], [7.458, 8.81, 17.512], [4.432, 9.49, 16.341], [5.491, 5.448, 17.234], [5.542, 8.381, 22.02], [5.544, 1.379, 22.021], [5.095, 0.568, 15.05], [1.668, 8.378, 23.519], [9.35, 4.874, 23.559], [2.58, 8.734, 15.973], [10.797, 8.377, 22.044], [6.586, 2.744, 16.816], [9.231, 7.905, 17.063], [5.2, 0.576, 17.506], [1.668, 1.378, 23.518], [9.354, 1.373, 23.56], [8.513, 4.991, 16.832], [9.682, 6.626, 21.749], [4.111, 4.878, 23.556], [3.197, 1.206, 19.813], [6.545, 6.377, 14.932], [0.84, 0.797, 13.252], [2.23, 4.634, 13.677], [4.796, 2.05, 16.108], [3.962, 4.886, 12.418], [0.417, 1.486, 15.443], [5.537, 8.188, 17.424], [6.902, 9.074, 15.585], [7.505, 7.032, 18.663], [5.949, 6.507, 11.753], [5.939, 0.582, 11.075], [2.683, 8.031, 14.04], [8.565, 0.516, 17.03], [3.416, 5.186, 16.735], [3.043, 6.162, 14.907], [9.325, 2.946, 12.554], [7.048, 8.262, 13.182], [3.415, 6.609, 18.486], [7.373, 3.656, 14.194], [0.878, 7.48, 14.451], [5.544, 3.497, 12.708], [8.454, 9.754, 13.472]]}, "run_times": ["melt and quench of 2 cells with the learned potential PET-MAD, 64 runs (166 atoms): 2,061 to 5,567 s each on 4 vCPUs (AMD EPYC, Intel Xeon).", "r²SCAN relaxation in VASP, 128 runs (166 atoms): 935 to 7,889 s each on 16 vCPUs (AMD EPYC, Intel Xeon).", "HSE06 single point in VASP, 4 runs (166 atoms): 1,552 to 1,945 s each on 16 vCPUs (AMD EPYC)."]}